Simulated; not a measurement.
{"formula": "Li2TiVO4", "space_group": "P2/m", "property": "refractive index and optical absorption", "method": {"name": "r²SCAN+U by independent particles, moved to HSE06's gap, without excitons, local fields, phonons or spin–orbit coupling", "program": "dft", "known_error": "We have no test on magnets, and in our tests on 54 other crystals with direct gaps over 1.2 eV, it missed the refractive index measured below the gap by 3% on average."}, "notes": ["HSE06 can hold up moments and open a false gap in a compound that is really a metal, as many with one d electron or a mixed valence are.", "The onsets share the error of HSE06's gap. In our tests on seven magnetic oxides of Ti or V, HSE06's gap was 0.9 to 2.2 eV wider than the measured one.", "The remaining notes are on the crystal's structure and ground state.", "In our tests on oxides, the gap in r²SCAN with a U missed measured ones by 0.5 eV on average, and was about as often too wide as too narrow.", "r²SCAN+U can choose the wrong magnetic order, or give one to a crystal that really has none."], "caution": "Some of these results are doubtful; see the notes after them.", "structure": {"cell": {"a": 5.055, "b": 2.95, "c": 5.135, "beta": 108.31}, "sites": [["Li", "1a", 0, 0, 0], ["Li", "1e", 0.5, 0.5, 0], ["Ti", "1f", 0, 0.5, 0.5], ["V", "1g", 0.5, 0, 0.5], ["O", "2m", 0.2287, 0, 0.7301], ["O", "2n", 0.2417, 0.5, 0.2636]], "relaxed_in": "r²SCAN+U (U = 1.4 eV on Ti and 1 eV on V)", "starting_structure": "a calculated one from the Materials Project"}, "values": {"refractive_index_at_long_wavelengths": 2.65, "electronic_permittivity": 7.27, "refractive_index_at_589_nm": 3.05, "refractive_index_at_589_nm_by_polarisation": {"at 3° from a": 3.79, "nearly perpendicular to the ab plane": 2.08, "along b": 3.29}, "birefringence_at_long_wavelengths": 1.18, "birefringence_at_589_nm": 1.709, "abbe_number": null, "onset_of_direct_absorption_at_1_per_μm_eV": 1.26, "onset_above_band_gap_eV": 0.36, "onset_of_direct_absorption_at_10_per_μm_eV": 1.37, "direct_absorption_at_589_nm_per_μm": 44, "efficiency_of_an_ideal_solar_cell_0.5_μm_thick_by_direct_absorption_percent": 19.8}, "ground_state": {"method": "r²SCAN+U", "program": "dft", "energy_above_hull_meV_per_atom": 18, "magnetic_order": "antiferromagnetic", "kind_of_order_is_decided_in_this_method": false}, "notes_on_the_results": {"notes": ["Every transition is moved up by 0.64 eV, which makes the least direct gap 1.26 eV, as in HSE06. The band gap in HSE06 is 0.90 eV, and without phonons nothing is absorbed between the two.", "The transition across r²SCAN+U's least direct gap is weak: its Kane energy 2|p|²/m is 0.09 eV, as a mean over polarisations. No transition at that point up to 3.0 eV higher has a mean Kane energy of 1 eV.", "Some polarisation reaches 1 per μm at 1.26 eV, and at 1.37 eV all of them do, a spread of 0.11 eV. The first polarisation lies nearly perpendicular to the bc plane and the last along b, 90° apart.", "Up to 8 eV, the mean ε₂, smoothed by 0.1 eV, has peaks of 5.0 at 1.5 eV, 13 at 2.1 eV, 3.3 at 5.7 eV and 2.4 at 6.7 eV.", "Light of 589 nm lies above the direct gap, so the index there is the real part of a complex one, which we haven't tested and which can change fast with the wavelength. The mean index doesn't rise from 656 nm to 486, where it is 3.45 and 1.24, so it has no Abbe number.", "The mean indices, the absorption, its onsets and the efficiency are from n and k averaged over the three principal polarisations, whose permittivities are the eigenvalues of the complex tensor. The electronic permittivity is the mean of those eigenvalues in the static limit, and so needn't be the mean index squared. At 589 nm the three polarisations have indices of 2.08, 3.29 and 3.79, and coefficients 4πk/λ of 3.8, 51 and 78 per μm. The onsets that are given for single polarisations are for linear ones, which needn't be these. Where the polarisations differ much, a real film or powder can be far from their mean, depending on its grains' size and orientation.", "Sunlight (AM1.5G) offers 52.1 mA/cm² above the band gap of 0.90 eV, of which a film 500 nm thick on a mirror, with no reflection at its front, absorbs 35.3 by direct transitions. With only the radiative loss of a perfect absorber with that gap, a film's efficiency would be 19.8%. With so indirect a gap a real film also absorbs with a phonon's help, as silicon does, and could be far more efficient. That is as uncertain as the absorption near the edge.", "At photon energies where a polarisation has a negative ε₁ and an ε₂ under 0.05, it reflects light and hardly absorbs it, so its k counts as zero in the absorption, the onsets and the efficiency.", "The shift exceeds the gap that it corrects, so the strength of the absorption near the edge is uncertain. Where that absorption is strong, the index is uncertain too, even at long wavelengths. In a magnet one shift for all transitions is crude, and those within an ion's own shell, which colour many such crystals, are missing.", "The remaining notes are on the crystal's structure and ground state.", "Another structure of this formula, one from the Materials Project in space group P-1, lies 16 meV per atom below the crystal.", "The magnetic order is undecided, since the lowest states are too close to rank with confidence.", "Against the structure on which the magnetic orders were first compared, the lowest one's relaxation strains the crystal by up to 2.0% and shifts atoms by up to 0.05 Å."]}, "run_times": {"this_property": ["HSE06 single point with band energies (16 atoms, 48 k-points, bands at 6 k-points, spin-polarised): 62 s on 16 vCPUs (Intel Xeon).", "PBEsol+U single point (16 atoms, 20 k-points, spin-polarised): 8 s on 4 vCPUs (Intel Xeon).", "HSE06 single point (16 atoms, 48 k-points, spin-polarised): 21 s on 16 vCPUs (AMD EPYC).", "r²SCAN+U single point with independent-particle optics (16 atoms, 320 k-points, 80-point k-mesh for the optics, 113 bands, k·p interpolation between the k-points, spin-polarised): 1.7 min on 16 vCPUs (Intel Xeon).", "r²SCAN+U single point with independent-particle optics (16 atoms, 320 k-points, 1 k-point for the optics, 40 empty bands, spin-polarised): 51 s on 16 vCPUs (Intel Xeon).", "Together these used 64 vCPU-minutes."]}}